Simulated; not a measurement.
{"series": "A molecule breaks one of its bonds on a bare surface (the surface: bare Si₀.₅Ge₀.₅(100), with buckled dimers (p(2×2)))", "what_changes": "the etchant", "about": "These values are gathered from the members' own records, and the series may have further members that aren't given here. A pair of members is compared in the methods that have both. The methods disagree on it if two put it in opposite orders, each by more than any stated margin, and it's otherwise too close to tell if one is within that margin. Signs are counted likewise. A percentage is null where the mean size is within the margin. Agreement between methods doesn't show that they're right.", "quantities": [{"quantity": "the barrier from the lowest earlier minimum on the surface to the saddle, in eV", "methods_and_checks": ["Plane-wave PAW DFT on slabs in VASP 6.6.1, with no zero-point terms. A learned potential proposed the structures, r²SCAN+rVV10 converged them, and any other method is a single point on those. This sort of step hasn't been checked against measurements. Where 17 saddles from the same search were set against experiments, mostly for small molecules on silicon and metals, r²SCAN+rVV10's energy from the gas was off by 0.38 eV on average (70% of their mean size), and too low in 16. These checks, and any counts of repeated searches, are from calculations in our DFT code, another code. The quickest 26 of 28 steps that were searched afresh in both codes had the same sort of outcome, though in one a search found only a part of the path. Their r²SCAN+rVV10 barriers and other energies differed by a mean 0.018 eV (under 2%), and by at most 0.05 eV but for two reaction energies (0.13 and 0.28 eV), whose searches probably found different products. The other 2 weren't compared. RPBE has no dispersion term, so can put a state that dispersion binds, as it does a large adsorbed molecule, far too high. The methods' agreement is therefore also counted without it."], "members": [{"member": "Br₂", "note": "A path with no barrier was found."}, {"member": "CCl₄", "note": "A path with no barrier was found."}, {"member": "CF₃I", "note": "Its own record lists a doubt.", "r²SCAN+rVV10": 0.48, "HSE06-D3(BJ)": 0.52, "rev-vdW-DF2": 0.64, "RPBE": 0.48}, {"member": "CHF₃", "note": "Its own record lists a doubt.", "r²SCAN+rVV10": 0.53, "HSE06-D3(BJ)": 0.8, "rev-vdW-DF2": 0.63, "RPBE": 0.87}, {"member": "CH₂F₂", "note": "Its own record lists a doubt.", "r²SCAN+rVV10": 0.24, "HSE06-D3(BJ)": 0.47, "rev-vdW-DF2": 0.34, "RPBE": 0.51}, {"member": "CH₃Cl", "note": "Its own record lists a doubt.", "r²SCAN+rVV10": 0.2, "HSE06-D3(BJ)": 0.32, "rev-vdW-DF2": 0.2, "RPBE": 0.25}, {"member": "CH₃F", "note": "Its own record lists a doubt.", "r²SCAN+rVV10": 0.2, "HSE06-D3(BJ)": 0.33, "rev-vdW-DF2": 0.25, "RPBE": 0.36}, {"member": "COF₂", "note": "Its own record lists a doubt. Its path starts from an adduct with the surface, whose forming wasn't followed.", "r²SCAN+rVV10": 0.66, "HSE06-D3(BJ)": 0.87, "rev-vdW-DF2": 0.48, "RPBE": 0.63}, {"member": "ClF₃", "note": "A path with no barrier was found."}, {"member": "Cl₂", "note": "A path with no barrier was found."}, {"member": "F₂", "note": "A path with no barrier was found."}, {"member": "NF₃", "note": "Its own record lists a doubt. Its path leads to F (on 1 Si) + NF₂ (on 1 Ge), in a form 0.61 eV above the lowest product found in r²SCAN+rVV10. The barrier to that one wasn't calculated.", "r²SCAN+rVV10": 0.16, "HSE06-D3(BJ)": 0.27, "rev-vdW-DF2": 0.08, "RPBE": 0.02}, {"member": "PF₃", "note": "Its own record lists a doubt. Its path leads to F (on 1 Si) + PF₂ (on 1 Ge), in a form 0.62 eV above the lowest product found in r²SCAN+rVV10. The barrier to that one wasn't calculated.", "r²SCAN+rVV10": 0.7, "HSE06-D3(BJ)": 0.73, "rev-vdW-DF2": 0.45, "RPBE": 0.65}, {"member": "SF₄", "note": "A path with no barrier was found."}, {"member": "SF₆", "note": "Its own record lists a doubt.", "r²SCAN+rVV10": 0.43, "HSE06-D3(BJ)": 0.74, "rev-vdW-DF2": 0.22, "RPBE": 0.33}, {"member": "SOCl₂", "note": "A path with no barrier was found."}, {"member": "XeF₂", "note": "A path with no barrier was found."}], "agreement": {"margin": 0.03, "all methods but RPBE": {"on_each_member's_sign": {"agree": 9, "disagree": 0}, "on_each_pair's_order": {"agree": 24, "disagree": 7, "too_close_to_tell": 5}}, "all methods": {"on_each_member's_sign": {"agree": 8, "disagree": 0, "too_close_to_tell": 1}, "on_each_pair's_order": {"agree": 23, "disagree": 7, "too_close_to_tell": 6}}, "HSE06-D3(BJ) against r²SCAN+rVV10": {"on_each_member's_sign": {"agree": 9, "disagree": 0}, "on_each_pair's_order": {"agree": 31, "disagree": 3, "too_close_to_tell": 2}, "mean_difference": 0.161, "mean_absolute_difference_as_percent_of_the_mean_size": 40.3, "mean_absolute_difference_in_changes_between_members_as_percent_of_their_mean_size": 48.2}, "rev-vdW-DF2 against r²SCAN+rVV10": {"on_each_member's_sign": {"agree": 9, "disagree": 0}, "on_each_pair's_order": {"agree": 26, "disagree": 5, "too_close_to_tell": 5}, "mean_difference": -0.0344, "mean_absolute_difference_as_percent_of_the_mean_size": 31.4, "mean_absolute_difference_in_changes_between_members_as_percent_of_their_mean_size": 73.4}, "RPBE against r²SCAN+rVV10": {"on_each_member's_sign": {"agree": 8, "disagree": 0, "too_close_to_tell": 1}, "on_each_pair's_order": {"agree": 29, "disagree": 3, "too_close_to_tell": 4}, "mean_difference": 0.0556, "mean_absolute_difference_as_percent_of_the_mean_size": 31.7, "mean_absolute_difference_in_changes_between_members_as_percent_of_their_mean_size": 79.5}}}, {"quantity": "the largest rise on the whole way from the reactants to the products, any desorption included, in eV", "methods_and_checks": ["Plane-wave PAW DFT on slabs in VASP 6.6.1, with no zero-point terms. A learned potential proposed the structures, r²SCAN+rVV10 converged them, and any other method is a single point on those. This sort of step hasn't been checked against measurements. Where 17 saddles from the same search were set against experiments, mostly for small molecules on silicon and metals, r²SCAN+rVV10's energy from the gas was off by 0.38 eV on average (70% of their mean size), and too low in 16. These checks, and any counts of repeated searches, are from calculations in our DFT code, another code. The quickest 26 of 28 steps that were searched afresh in both codes had the same sort of outcome, though in one a search found only a part of the path. Their r²SCAN+rVV10 barriers and other energies differed by a mean 0.018 eV (under 2%), and by at most 0.05 eV but for two reaction energies (0.13 and 0.28 eV), whose searches probably found different products. The other 2 weren't compared. RPBE has no dispersion term, so can put a state that dispersion binds, as it does a large adsorbed molecule, far too high. The methods' agreement is therefore also counted without it."], "members": [{"member": "Br₂", "note": "No saddle was found. Its own record lists a doubt.", "r²SCAN+rVV10": 0.0}, {"member": "CCl₄", "note": "A path with no barrier was found. The rise from the adsorbed complex is unknown."}, {"member": "CF₃I", "note": "Its own record lists a doubt.", "r²SCAN+rVV10": 0.48, "HSE06-D3(BJ)": 0.52, "rev-vdW-DF2": 0.64, "RPBE": 0.48}, {"member": "CHF₃", "note": "Its own record lists a doubt.", "r²SCAN+rVV10": 0.53, "HSE06-D3(BJ)": 0.8, "rev-vdW-DF2": 0.63, "RPBE": 1.02}, {"member": "CH₂F₂", "note": "Its own record lists a doubt.", "r²SCAN+rVV10": 0.24, "HSE06-D3(BJ)": 0.47, "rev-vdW-DF2": 0.34, "RPBE": 0.7}, {"member": "CH₃Cl", "note": "Its own record lists a doubt.", "r²SCAN+rVV10": 0.2, "HSE06-D3(BJ)": 0.32, "rev-vdW-DF2": 0.2, "RPBE": 0.36}, {"member": "CH₃F", "note": "Its own record lists a doubt.", "r²SCAN+rVV10": 0.2, "HSE06-D3(BJ)": 0.33, "rev-vdW-DF2": 0.25, "RPBE": 0.53}, {"member": "COF₂", "note": "Its own record lists a doubt. Its path starts from an adduct with the surface, whose forming wasn't followed.", "r²SCAN+rVV10": 0.66, "HSE06-D3(BJ)": 0.87, "rev-vdW-DF2": 0.48, "RPBE": 0.63}, {"member": "ClF₃", "note": "No saddle was found. Its own record lists a doubt.", "r²SCAN+rVV10": 0.0}, {"member": "Cl₂", "note": "No saddle was found. Its own record lists a doubt.", "r²SCAN+rVV10": 0.0}, {"member": "F₂", "note": "No saddle was found. Its own record lists a doubt. Its path starts with one bond already parted, for which no saddle was located.", "r²SCAN+rVV10": 0.0}, {"member": "NF₃", "note": "Its own record lists a doubt. Its path leads to F (on 1 Si) + NF₂ (on 1 Ge), in a form 0.61 eV above the lowest product found in r²SCAN+rVV10. The barrier to that one wasn't calculated.", "r²SCAN+rVV10": 0.16, "HSE06-D3(BJ)": 0.27, "rev-vdW-DF2": 0.08, "RPBE": 0.32}, {"member": "PF₃", "note": "Its own record lists a doubt. Its path leads to F (on 1 Si) + PF₂ (on 1 Ge), in a form 0.62 eV above the lowest product found in r²SCAN+rVV10. The barrier to that one wasn't calculated.", "r²SCAN+rVV10": 0.7, "HSE06-D3(BJ)": 0.73, "rev-vdW-DF2": 0.45, "RPBE": 0.65}, {"member": "SF₄", "note": "A path with no barrier was found. The rise from the adsorbed complex is unknown."}, {"member": "SF₆", "note": "Its own record lists a doubt.", "r²SCAN+rVV10": 0.43, "HSE06-D3(BJ)": 0.74, "rev-vdW-DF2": 0.22, "RPBE": 0.49}, {"member": "SOCl₂", "note": "A path with no barrier was found. The rise from the adsorbed complex is unknown."}, {"member": "XeF₂", "note": "No saddle was found. Its own record lists a doubt.", "r²SCAN+rVV10": 0.0}], "agreement": {"margin": 0.03, "all methods but RPBE": {"on_each_member's_sign": {"agree": 9, "disagree": 0}, "on_each_pair's_order": {"agree": 24, "disagree": 7, "too_close_to_tell": 5}}, "all methods": {"on_each_member's_sign": {"agree": 9, "disagree": 0}, "on_each_pair's_order": {"agree": 20, "disagree": 12, "too_close_to_tell": 4}}, "HSE06-D3(BJ) against r²SCAN+rVV10": {"on_each_member's_sign": {"agree": 9, "disagree": 0}, "on_each_pair's_order": {"agree": 31, "disagree": 3, "too_close_to_tell": 2}, "mean_difference": 0.161, "mean_absolute_difference_as_percent_of_the_mean_size": 40.3, "mean_absolute_difference_in_changes_between_members_as_percent_of_their_mean_size": 48.2}, "rev-vdW-DF2 against r²SCAN+rVV10": {"on_each_member's_sign": {"agree": 9, "disagree": 0}, "on_each_pair's_order": {"agree": 26, "disagree": 5, "too_close_to_tell": 5}, "mean_difference": -0.0344, "mean_absolute_difference_as_percent_of_the_mean_size": 31.4, "mean_absolute_difference_in_changes_between_members_as_percent_of_their_mean_size": 73.4}, "RPBE against r²SCAN+rVV10": {"on_each_member's_sign": {"agree": 9, "disagree": 0}, "on_each_pair's_order": {"agree": 25, "disagree": 8, "too_close_to_tell": 3}, "mean_difference": 0.176, "mean_absolute_difference_as_percent_of_the_mean_size": 48.3, "mean_absolute_difference_in_changes_between_members_as_percent_of_their_mean_size": 98.9}}}, {"quantity": "the saddle's energy from the gas, in eV", "methods_and_checks": ["Plane-wave PAW DFT on slabs in VASP 6.6.1, with no zero-point terms. A learned potential proposed the structures, r²SCAN+rVV10 converged them, and any other method is a single point on those. This sort of step hasn't been checked against measurements. Where 17 saddles from the same search were set against experiments, mostly for small molecules on silicon and metals, r²SCAN+rVV10's energy from the gas was off by 0.38 eV on average (70% of their mean size), and too low in 16. These checks, and any counts of repeated searches, are from calculations in our DFT code, another code. The quickest 26 of 28 steps that were searched afresh in both codes had the same sort of outcome, though in one a search found only a part of the path. Their r²SCAN+rVV10 barriers and other energies differed by a mean 0.018 eV (under 2%), and by at most 0.05 eV but for two reaction energies (0.13 and 0.28 eV), whose searches probably found different products. The other 2 weren't compared. RPBE has no dispersion term, so can put a state that dispersion binds, as it does a large adsorbed molecule, far too high. The methods' agreement is therefore also counted without it."], "members": [{"member": "Br₂", "note": "A path with no barrier was found."}, {"member": "CCl₄", "note": "A path with no barrier was found."}, {"member": "CF₃I", "note": "Its own record lists a doubt.", "r²SCAN+rVV10": -0.23, "HSE06-D3(BJ)": -0.22, "rev-vdW-DF2": -0.04, "RPBE": 0.49}, {"member": "CHF₃", "note": "Its own record lists a doubt.", "r²SCAN+rVV10": 0.27, "HSE06-D3(BJ)": 0.58, "rev-vdW-DF2": 0.41, "RPBE": 1.02}, {"member": "CH₂F₂", "note": "Its own record lists a doubt.", "r²SCAN+rVV10": -0.04, "HSE06-D3(BJ)": 0.21, "rev-vdW-DF2": 0.11, "RPBE": 0.7}, {"member": "CH₃Cl", "note": "Its own record lists a doubt.", "r²SCAN+rVV10": -0.45, "HSE06-D3(BJ)": -0.34, "rev-vdW-DF2": -0.33, "RPBE": 0.36}, {"member": "CH₃F", "note": "Its own record lists a doubt.", "r²SCAN+rVV10": -0.26, "HSE06-D3(BJ)": -0.01, "rev-vdW-DF2": -0.09, "RPBE": 0.53}, {"member": "COF₂", "note": "Its own record lists a doubt. Its path starts from an adduct with the surface, whose forming wasn't followed.", "r²SCAN+rVV10": -0.88, "HSE06-D3(BJ)": -0.54, "rev-vdW-DF2": -0.76, "RPBE": 0.0}, {"member": "ClF₃", "note": "A path with no barrier was found."}, {"member": "Cl₂", "note": "A path with no barrier was found."}, {"member": "F₂", "note": "A path with no barrier was found."}, {"member": "NF₃", "note": "Its own record lists a doubt. Its path leads to F (on 1 Si) + NF₂ (on 1 Ge), in a form 0.61 eV above the lowest product found in r²SCAN+rVV10. The barrier to that one wasn't calculated.", "r²SCAN+rVV10": -0.12, "HSE06-D3(BJ)": 0.11, "rev-vdW-DF2": -0.1, "RPBE": 0.32}, {"member": "PF₃", "note": "Its own record lists a doubt. Its path leads to F (on 1 Si) + PF₂ (on 1 Ge), in a form 0.62 eV above the lowest product found in r²SCAN+rVV10. The barrier to that one wasn't calculated.", "r²SCAN+rVV10": -0.28, "HSE06-D3(BJ)": -0.24, "rev-vdW-DF2": -0.21, "RPBE": 0.46}, {"member": "SF₄", "note": "A path with no barrier was found."}, {"member": "SF₆", "note": "Its own record lists a doubt.", "r²SCAN+rVV10": 0.15, "HSE06-D3(BJ)": 0.46, "rev-vdW-DF2": -0.02, "RPBE": 0.49}, {"member": "SOCl₂", "note": "A path with no barrier was found."}, {"member": "XeF₂", "note": "A path with no barrier was found."}], "agreement": {"margin": 0.03, "all methods but RPBE": {"on_each_member's_sign": {"agree": 5, "disagree": 2, "too_close_to_tell": 2}, "on_each_pair's_order": {"agree": 29, "disagree": 3, "too_close_to_tell": 4}}, "all methods": {"on_each_member's_sign": {"agree": 1, "disagree": 6, "too_close_to_tell": 2}, "on_each_pair's_order": {"agree": 25, "disagree": 7, "too_close_to_tell": 4}}, "HSE06-D3(BJ) against r²SCAN+rVV10": {"on_each_member's_sign": {"agree": 6, "disagree": 2, "too_close_to_tell": 1}, "on_each_pair's_order": {"agree": 33, "disagree": 0, "too_close_to_tell": 3}, "mean_difference": 0.206, "mean_absolute_difference_as_percent_of_the_mean_size": 69.0, "mean_absolute_difference_in_changes_between_members_as_percent_of_their_mean_size": 36.3}, "rev-vdW-DF2 against r²SCAN+rVV10": {"on_each_member's_sign": {"agree": 7, "disagree": 1, "too_close_to_tell": 1}, "on_each_pair's_order": {"agree": 30, "disagree": 2, "too_close_to_tell": 4}, "mean_difference": 0.09, "mean_absolute_difference_as_percent_of_the_mean_size": 42.9, "mean_absolute_difference_in_changes_between_members_as_percent_of_their_mean_size": 29.5}, "RPBE against r²SCAN+rVV10": {"on_each_member's_sign": {"agree": 2, "disagree": 6, "too_close_to_tell": 1}, "on_each_pair's_order": {"agree": 25, "disagree": 6, "too_close_to_tell": 5}, "mean_difference": 0.69, "mean_absolute_difference_as_percent_of_the_mean_size": 231.7, "mean_absolute_difference_in_changes_between_members_as_percent_of_their_mean_size": 48.7}}}, {"quantity": "the reaction energy, in eV", "methods_and_checks": ["Plane-wave PAW DFT on slabs in VASP 6.6.1, with no zero-point terms. A learned potential proposed the structures, r²SCAN+rVV10 converged them, and any other method is a single point on those. This sort of step hasn't been checked against measurements. Where 17 saddles from the same search were set against experiments, mostly for small molecules on silicon and metals, r²SCAN+rVV10's energy from the gas was off by 0.38 eV on average (70% of their mean size), and too low in 16. These checks, and any counts of repeated searches, are from calculations in our DFT code, another code. The quickest 26 of 28 steps that were searched afresh in both codes had the same sort of outcome, though in one a search found only a part of the path. Their r²SCAN+rVV10 barriers and other energies differed by a mean 0.018 eV (under 2%), and by at most 0.05 eV but for two reaction energies (0.13 and 0.28 eV), whose searches probably found different products. The other 2 weren't compared. RPBE has no dispersion term, so can put a state that dispersion binds, as it does a large adsorbed molecule, far too high. The methods' agreement is therefore also counted without it. A member's note names its product. In a plain one just one of the gas's bonds has parted, no halogen has taken the site of one of the surface's anions, and no two of those have bonded. A product that has reacted further can lie far lower, and so doesn't compare with plain ones."], "members": [{"member": "Br₂", "note": "Its own record lists a doubt. Its path ends as Br (on 1 Ge) + Br (on 1 Si). It's to the lowest product found, which is at another bond or site than the path. The path's own is -4.42 eV in r²SCAN+rVV10. The lowest product found is 2 Br (each on 1 Si).", "r²SCAN+rVV10": -4.48, "HSE06-D3(BJ)": -4.49, "rev-vdW-DF2": -4.04, "RPBE": -3.5}, {"member": "CCl₄", "note": "Its own record lists a doubt. Its path ends as CCl₂ (near the surface, with no covalent bond to it) + Cl (on 1 Ge) + Cl (on 1 Si). It's to the lowest product found, which is at another bond or site than the path. The path's own is -1.78 eV in r²SCAN+rVV10. The lowest product found with no other bond of the gas parted is CCl₃ (on 1 Ge) + Cl (on 1 Si).", "r²SCAN+rVV10": -3.62, "HSE06-D3(BJ)": -3.69, "rev-vdW-DF2": -3.22, "RPBE": -2.3}, {"member": "CF₃I", "note": "Its own record lists a doubt. Its path ends as CF₃ (on 1 Ge) + I (on 1 Si).", "r²SCAN+rVV10": -3.03, "HSE06-D3(BJ)": -3.11, "rev-vdW-DF2": -2.66, "RPBE": -2.05}, {"member": "CHF₃", "note": "Its own record lists a doubt. Its path ends as CHF₂ (on 1 Ge) + F (on 1 Si). It's to the lowest product found, which is at another bond or site than the path. The path's own is -2.20 eV in r²SCAN+rVV10. The lowest product found with no other bond of the gas parted is another form of CHF₂ (on 1 Ge) + F (on 1 Si).", "r²SCAN+rVV10": -2.55, "HSE06-D3(BJ)": -2.39, "rev-vdW-DF2": -2.23, "RPBE": -1.83}, {"member": "CH₂F₂", "note": "Its own record lists a doubt. Its path ends as CH₂F (on 1 Ge) + F (on 1 Si). It's to the lowest product found, which is at another bond or site than the path. The path's own is -2.53 eV in r²SCAN+rVV10. The lowest product found with no other bond of the gas parted is CH₂F (on 1 Si) + F (on 1 Si).", "r²SCAN+rVV10": -2.98, "HSE06-D3(BJ)": -2.77, "rev-vdW-DF2": -2.63, "RPBE": -2.19}, {"member": "CH₃Cl", "note": "Its own record lists a doubt. Its path ends as CH₃ (on 1 Ge) + Cl (on 1 Si). It's to the lowest product found, which is at another bond or site than the path. The path's own is -2.81 eV in r²SCAN+rVV10. The lowest product found with no other bond of the gas parted is CH₃ (on 1 Si) + Cl (on 1 Si).", "r²SCAN+rVV10": -3.16, "HSE06-D3(BJ)": -3.08, "rev-vdW-DF2": -2.76, "RPBE": -2.3}, {"member": "CH₃F", "note": "Its own record lists a doubt. Its path ends as CH₃ (on 1 Ge) + F (on 1 Si). It's to the lowest product found, which has an unpaired electron on each of two dangling bonds. The path's own is -3.20 eV in r²SCAN+rVV10. The lowest product found with no other bond of the gas parted is CH₃ (on 1 Si) + F (on 1 Si).", "r²SCAN+rVV10": -3.67, "HSE06-D3(BJ)": -3.45, "rev-vdW-DF2": -2.98, "RPBE": -2.65}, {"member": "COF₂", "note": "Its own record lists a doubt. Its path starts from an adduct with the surface, whose forming wasn't followed. Its path ends as COF (on 1 Ge and 1 Si) + F (on 1 Si). It's to the lowest product found, which is at another bond or site than the path. The path's own is -2.81 eV in r²SCAN+rVV10. The lowest product found with no other bond of the gas parted is COF (on 1 Ge) + F (on 1 Si).", "r²SCAN+rVV10": -2.94, "HSE06-D3(BJ)": -2.78, "rev-vdW-DF2": -2.61, "RPBE": -2.26}, {"member": "ClF₃", "note": "Its own record lists a doubt. The value isn't for a plain product, since two of the gas's bonds have parted. A separate search gave no usable product with just one of the gas's bonds parted. Its path ends as ClF (near the surface, with no covalent bond to it) + F (on 1 Ge) + F (on 1 Si). ", "r²SCAN+rVV10": -6.75, "HSE06-D3(BJ)": -6.78, "rev-vdW-DF2": -6.11, "RPBE": -5.73}, {"member": "Cl₂", "note": "Its own record lists a doubt. Its path ends as Cl (on 1 Ge) + Cl (on 1 Si). It's to the lowest product found, which has an unpaired electron on each of two dangling bonds. The path's own is -4.78 eV in r²SCAN+rVV10. The lowest product found is 2 Cl (each on 1 Si).", "r²SCAN+rVV10": -5.2, "HSE06-D3(BJ)": -5.07, "rev-vdW-DF2": -4.42, "RPBE": -4.02}, {"member": "F₂", "note": "Its own record lists a doubt. Its path ends as F (on 1 Ge) + F (on 1 Si). It's to the lowest product found, which is at another bond or site than the path. The path's own is -8.33 eV in r²SCAN+rVV10. The lowest product found is 2 F (each on 1 Si).", "r²SCAN+rVV10": -9.26, "HSE06-D3(BJ)": -9.01, "rev-vdW-DF2": -8.66, "RPBE": -8.27}, {"member": "NF₃", "note": "Its own record lists a doubt. Its path ends as F (on 1 Si) + NF₂ (on 1 Ge). It's to the lowest product found, which is at another bond or site than the path. The path's own is -4.12 eV in r²SCAN+rVV10. The lowest product found with no other bond of the gas parted is F (on 1 Si) + NF₂ (on 1 Si).", "r²SCAN+rVV10": -4.73, "HSE06-D3(BJ)": -4.52, "rev-vdW-DF2": -4.35, "RPBE": -3.81}, {"member": "PF₃", "note": "Its own record lists a doubt. Its path ends as F (on 1 Si) + PF₂ (on 1 Ge). It's to the lowest product found, which is at another bond or site than the path. The path's own is -1.51 eV in r²SCAN+rVV10. The lowest product found with no other bond of the gas parted is F (on 1 Si) + PF₂ (on 1 Ge and 1 Si).", "r²SCAN+rVV10": -2.13, "HSE06-D3(BJ)": -2.05, "rev-vdW-DF2": -1.84, "RPBE": -1.35}, {"member": "SF₄", "note": "Its own record lists a doubt. Its path ends as F (on 1 Si) + SF₃ (on 1 Ge). At another site the product's fragments didn't hold, but parted further as DFT relaxed them, for a reaction energy of -4.88 eV in r²SCAN+rVV10.", "r²SCAN+rVV10": -3.64, "HSE06-D3(BJ)": -3.54, "rev-vdW-DF2": -3.34, "RPBE": -2.75}, {"member": "SF₆", "note": "Its own record lists a doubt. Its path ends as 2 F (each on 1 Si) + SF₄ (on 1 Ge), where S73–F75 is stretched by over a fifth, where the SF₄ is held only through its F, with no bond from its S to the surface. That has reacted further, for -4.86 eV in r²SCAN+rVV10, and the value is to the lowest product found that hasn't. The lowest product found with no other bond of the gas parted is F (on 1 Si) + SF₅ (on 1 Ge).", "r²SCAN+rVV10": -3.52, "HSE06-D3(BJ)": -3.34, "rev-vdW-DF2": -3.44, "RPBE": -2.84}, {"member": "SOCl₂", "note": "Its own record lists a doubt. Its path ends as Cl (on 1 Si) + SOCl (on 1 Ge). It's to the lowest product found, which is at another bond or site than the path. The path's own is -3.10 eV in r²SCAN+rVV10. The lowest product found with no other bond of the gas parted is Cl (on 1 Si) + SOCl (on 1 Ge and 1 Si).", "r²SCAN+rVV10": -3.87, "HSE06-D3(BJ)": -3.99, "rev-vdW-DF2": -3.53, "RPBE": -2.52}, {"member": "XeF₂", "note": "Its own record lists a doubt. Its path ends as F (on 1 Si) + XeF (on 1 Ge).", "r²SCAN+rVV10": -4.16, "HSE06-D3(BJ)": -4.17, "rev-vdW-DF2": -3.76, "RPBE": -3.39}], "agreement": {"margin": 0.03, "all methods but RPBE": {"on_each_member's_sign": {"agree": 17, "disagree": 0}, "on_each_pair's_order": {"agree": 126, "disagree": 5, "too_close_to_tell": 5}}, "all methods": {"on_each_member's_sign": {"agree": 17, "disagree": 0}, "on_each_pair's_order": {"agree": 121, "disagree": 11, "too_close_to_tell": 4}}, "HSE06-D3(BJ) against r²SCAN+rVV10": {"on_each_member's_sign": {"agree": 17, "disagree": 0}, "on_each_pair's_order": {"agree": 130, "disagree": 1, "too_close_to_tell": 5}, "mean_difference": 0.0859, "mean_absolute_difference_as_percent_of_the_mean_size": 3.0, "mean_absolute_difference_in_changes_between_members_as_percent_of_their_mean_size": 8.0}, "rev-vdW-DF2 against r²SCAN+rVV10": {"on_each_member's_sign": {"agree": 17, "disagree": 0}, "on_each_pair's_order": {"agree": 128, "disagree": 4, "too_close_to_tell": 4}, "mean_difference": 0.418, "mean_absolute_difference_as_percent_of_the_mean_size": 10.2, "mean_absolute_difference_in_changes_between_members_as_percent_of_their_mean_size": 10.6}, "RPBE against r²SCAN+rVV10": {"on_each_member's_sign": {"agree": 17, "disagree": 0}, "on_each_pair's_order": {"agree": 124, "disagree": 9, "too_close_to_tell": 3}, "mean_difference": 0.937, "mean_absolute_difference_as_percent_of_the_mean_size": 22.9, "mean_absolute_difference_in_changes_between_members_as_percent_of_their_mean_size": 13.3}}}, {"quantity": "the adsorption energy, in eV", "methods_and_checks": ["Plane-wave PAW DFT on slabs in VASP 6.6.1, with no zero-point terms. A learned potential proposed the structures, r²SCAN+rVV10 converged them, and any other method is a single point on those. This sort of step hasn't been checked against measurements. Where 17 saddles from the same search were set against experiments, mostly for small molecules on silicon and metals, r²SCAN+rVV10's energy from the gas was off by 0.38 eV on average (70% of their mean size), and too low in 16. These checks, and any counts of repeated searches, are from calculations in our DFT code, another code. The quickest 26 of 28 steps that were searched afresh in both codes had the same sort of outcome, though in one a search found only a part of the path. Their r²SCAN+rVV10 barriers and other energies differed by a mean 0.018 eV (under 2%), and by at most 0.05 eV but for two reaction energies (0.13 and 0.28 eV), whose searches probably found different products. The other 2 weren't compared. RPBE has no dispersion term, so can put a state that dispersion binds, as it does a large adsorbed molecule, far too high. The methods' agreement is therefore also counted without it."], "members": [{"member": "CCl₄", "note": "Its own record lists a doubt. The gas is whole there, but already has a chemical bond to the surface.", "r²SCAN+rVV10": -0.49, "HSE06-D3(BJ)": -0.38, "rev-vdW-DF2": -0.44, "RPBE": 0.27}, {"member": "CF₃I", "note": "Its own record lists a doubt.", "r²SCAN+rVV10": -0.71, "HSE06-D3(BJ)": -0.73, "rev-vdW-DF2": -0.68, "RPBE": 0.01}, {"member": "CHF₃", "note": "Its own record lists a doubt.", "r²SCAN+rVV10": -0.26, "HSE06-D3(BJ)": -0.22, "rev-vdW-DF2": -0.21, "RPBE": 0.15}, {"member": "CH₂F₂", "note": "Its own record lists a doubt.", "r²SCAN+rVV10": -0.29, "HSE06-D3(BJ)": -0.26, "rev-vdW-DF2": -0.23, "RPBE": 0.18}, {"member": "CH₃Cl", "note": "Its own record lists a doubt.", "r²SCAN+rVV10": -0.65, "HSE06-D3(BJ)": -0.66, "rev-vdW-DF2": -0.53, "RPBE": 0.11}, {"member": "CH₃F", "note": "Its own record lists a doubt.", "r²SCAN+rVV10": -0.45, "HSE06-D3(BJ)": -0.35, "rev-vdW-DF2": -0.34, "RPBE": 0.17}, {"member": "COF₂", "note": "Its lowest adsorbed state is an adduct, at -1.54 eV in r²SCAN+rVV10. Its path starts from an adduct with the surface, whose forming wasn't followed."}, {"member": "NF₃", "note": "Its own record lists a doubt.", "r²SCAN+rVV10": -0.28, "HSE06-D3(BJ)": -0.16, "rev-vdW-DF2": -0.18, "RPBE": 0.3}, {"member": "PF₃", "note": "Its own record lists a doubt.", "r²SCAN+rVV10": -0.98, "HSE06-D3(BJ)": -0.97, "rev-vdW-DF2": -0.66, "RPBE": -0.19}, {"member": "SF₄", "note": "Its own record lists a doubt. The gas is whole there, but already has a chemical bond to the surface.", "r²SCAN+rVV10": -0.64, "HSE06-D3(BJ)": -0.4, "rev-vdW-DF2": -0.58, "RPBE": 0.14}, {"member": "SF₆", "note": "Its own record lists a doubt.", "r²SCAN+rVV10": -0.27, "HSE06-D3(BJ)": -0.28, "rev-vdW-DF2": -0.24, "RPBE": 0.16}, {"member": "SOCl₂", "note": "Its own record lists a doubt. The gas is whole there, but already has a chemical bond to the surface.", "r²SCAN+rVV10": -1.15, "HSE06-D3(BJ)": -1.16, "rev-vdW-DF2": -1.0, "RPBE": -0.22}], "agreement": {"margin": 0.03, "all methods but RPBE": {"on_each_member's_sign": {"agree": 11, "disagree": 0}, "on_each_pair's_order": {"agree": 45, "disagree": 1, "too_close_to_tell": 9}}, "all methods": {"on_each_member's_sign": {"agree": 2, "disagree": 8, "too_close_to_tell": 1}, "on_each_pair's_order": {"agree": 34, "disagree": 5, "too_close_to_tell": 16}}, "HSE06-D3(BJ) against r²SCAN+rVV10": {"on_each_member's_sign": {"agree": 11, "disagree": 0}, "on_each_pair's_order": {"agree": 46, "disagree": 0, "too_close_to_tell": 9}, "mean_difference": 0.0545, "mean_absolute_difference_as_percent_of_the_mean_size": 11.3, "mean_absolute_difference_in_changes_between_members_as_percent_of_their_mean_size": 25.6}, "rev-vdW-DF2 against r²SCAN+rVV10": {"on_each_member's_sign": {"agree": 11, "disagree": 0}, "on_each_pair's_order": {"agree": 47, "disagree": 0, "too_close_to_tell": 8}, "mean_difference": 0.0982, "mean_absolute_difference_as_percent_of_the_mean_size": 17.5, "mean_absolute_difference_in_changes_between_members_as_percent_of_their_mean_size": 24.2}, "RPBE against r²SCAN+rVV10": {"on_each_member's_sign": {"agree": 2, "disagree": 8, "too_close_to_tell": 1}, "on_each_pair's_order": {"agree": 36, "disagree": 4, "too_close_to_tell": 15}, "mean_difference": 0.659, "mean_absolute_difference_as_percent_of_the_mean_size": 117.5, "mean_absolute_difference_in_changes_between_members_as_percent_of_their_mean_size": 57.6}}}]}